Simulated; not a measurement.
{"formula": "Mg5Se4S", "space_group": "Immm", "property": "point defect", "of": {"defect": "Fe on Mg's site", "site": ["Mg", "4i", 0, 0, 0.2016]}, "method": {"name": "r²SCAN supercell at one k-point, searched from several starting structures in PBEsol, corrected for its size, and set against HSE06's band edges", "program": "VASP 6.6.1, with our DFT code for the band edges and the permittivity, and pydefect 0.10.1 for the correction", "known_error": "Twenty-nine levels of Ti to Cu, nearly all in tetrahedral semiconductors, were 0.2 eV from measured ones on average, but both in gaps of over 3.5 eV were 0.8 too high; formation energies were 0.5 eV off for Schottky and Frenkel pairs, nearly all in halides, and a like calculation of neutral oxygen vacancies was 0.8 eV off."}, "notes": ["Aligned by the mean electrostatic potential, HSE06's valence-band top lies 0.33 eV below r²SCAN's, and its conduction-band bottom 0.10 eV below r²SCAN's, whose gap is 2.47 eV with the supercell's settings. Unless it is said below, a deep level stays put while those edges move, so its depth changes by that edge's shift.", "Where Fe has a partly filled d or f shell, its levels are less sure, since r²SCAN misplaces such a shell.", "An electron that might trap itself beside it wasn't sought. Only the nearest neighbours are listed, so longer bonds may be left out. HSE06 often makes so wide a gap too narrow, by a few tenths of an eV or, in the widest, by over 2 eV, so levels may lie further from one edge or both than is given, and one just inside the true gap may be missed. The edges' error also passes into the formation energies of charged states, and of those with a shallow or localised carrier.", "The remaining notes are on the crystal's structure and ground state.", "The gap in r²SCAN is typically 20 to 30% too narrow, by our tests."], "caution": "Some of these results are doubtful; see the notes after them.", "values": {"host_band_gap_eV": 2.69, "stable_charges": [1, 0, -1], "transition_levels": [{"charges": "+1/0", "above_valence_band_eV": 0.83, "below_conduction_band_eV": 1.86}, {"charges": "0/-1", "above_valence_band_eV": 2.54, "below_conduction_band_eV": 0.16}], "formation_energy_with_fermi_level_at_valence_band_top_eV": {"+2": 0.08, "+1": -0.25, "0": 0.58, "-1": 3.12, "-2": 6.57}, "formation_energy_with_fermi_level_in_mid_gap_eV": 0.58, "growth_for_these_energies": {"favours_the_defect": "most", "chemical_potentials_from_elements_at_0_K_eV": {"Fe": 0.0, "Mg": -2.12}, "in_equilibrium_with": ["the phases into which the crystal would decompose, in its place", "solid MgSe from the Materials Project", "solid FeSe from the Materials Project"]}, "unpaired_electrons": {"+1": 5, "0": 4, "-1": 3}, "capture_of_a_carrier": {"charge_before": 1, "captures": "electron", "zero_phonon_line_eV": 1.86, "relaxation_energy_eV": 0.38, "mean_phonon_energy_meV": 29, "huang_rhys_factor": 12.9, "classical_barrier_to_nonradiative_capture_eV": 1.47, "emission_peak_if_radiative_eV": 1.49, "emission_width_at_300_K_eV": 0.34}}, "structure": {"cell": {"a": 3.83, "b": 5.422, "c": 19.167}, "sites": [["Mg", "2a", 0, 0, 0], ["Mg", "4i", 0, 0, 0.2016], ["Mg", "4i", 0, 0, 0.4055], ["Se", "4j", 0.5, 0, 0.0991], ["Se", "4j", 0.5, 0, 0.302], ["S", "2d", 0.5, 0, 0.5]], "relaxed_in": "r²SCAN", "starting_structure": "a calculated one from the Alexandria database"}, "ground_state": {"method": "r²SCAN", "program": "our DFT code", "energy_above_hull_meV_per_atom": 17, "magnetic_order": "none"}, "notes_on_the_results": {"notes": ["Charges from +4 to −4 were calculated, in a supercell of 60 atoms whose images lie 11.5 Å apart. There, at one mean-value k-point, away from Γ, VASP relaxed 52 defect structures with PBEsol, and then, with r²SCAN, the best at each charge that the defect held. A relaxation stops, often at its first step in the second functional, once it is predicted to gain under 4 meV more in the first or 8 meV in the second, and that gain is counted. One that runs out of steps may have up to 50 meV left. The size correction (after Kumagai and Oba) uses a static permittivity of 16.7 to 18.6 by axis. Of three sites it is on the one that is lowest at a charge of 0, by 0.03 and 0.13 eV in PBEsol. Its other charges were started only there, and on another site its levels may differ.", "At a charge of 0, with four unpaired electrons and 94% of the atoms' spin on one Fe, it has 6 Se at 2.65 to 2.72 Å, where Mg had 6 Se at 2.71 to 2.74 Å. At a charge of −1, with three unpaired electrons and 97% of the atoms' spin on one Fe, it has 6 Se at 2.71 to 2.75 Å, where Mg had 6 Se at 2.71 to 2.74 Å. At a charge of +1, with five unpaired electrons and 85% of the atoms' spin on one Fe, it has 6 Se at 2.58 to 2.74 Å, where Mg had 6 Se at 2.71 to 2.74 Å.", "These energies put the crystal 17 meV per atom above its competing phases of other formulas, which is within the functional's error, so it is taken as level with them, which narrows the chemical potentials' range or fixes them.", "At a charge of +1 the defect can capture an electron from the conduction-band bottom, which frees 1.86 eV. The atoms then move, by 1.5 amu^½ Å in mass-weighted distance, and give 0.38 eV to phonons, so the emission peaks at 1.49 eV. Of that relaxation, 0.22 eV is the correction for the cell's size, mostly for the ions' polarisation beyond it. The motion and its forces are only those within the cell. By the forces that set off that motion, the phonons' mean energy is 29 meV, and so the Huang–Rhys factor is 13. That makes the band 0.25 eV wide at half its height in the cold, and 0.34 eV at 300 K. The two states' parabolas cross 1.5 eV up, which is the classical barrier to capture without light. Any error in HSE06's gap passes into these energies. Stiff modes rule the phonons' mean energy, so the Huang–Rhys factor is a lower bound. This isn't the light of a transition within Fe's own d or f shells, which wasn't calculated. In our tests in GaN, this method's emission peaks were 0.15 to 0.9 eV too low.", "These numbers aren't settled, and are only for information. With the Fermi level at the valence-band top, the formation energy came out at 0.20 eV at a charge of +3.", "With the Fermi level at the valence-band top, the formation energy is 0.99 eV at a charge of +4, 10.51 eV at −3 and 14.99 eV at −4. By these runs those charges are never stable, and in a larger cell the defect may not keep them.", "With the Fermi level less than 0.25 eV above the valence-band top its energy is below zero, so it would form until it had pushed the Fermi level back."]}, "run_times": {"this_property": ["Our DFT code, r²SCAN single point (10 atoms, 48 k-points): 8 s on 4 vCPUs (AMD EPYC).", "Our DFT code, HSE06 single point with band energies (10 atoms, 64 k-points, bands at 1 k-point): 61 s on 16 vCPUs (AMD EPYC).", "Our DFT code, r²SCAN single point with band energies (10 atoms, 144 k-points, bands at 4 k-points): 11 s on 4 vCPUs (AMD EPYC).", "Our DFT code, r²SCAN DFPT Γ-point phonons, permittivity and Born charges with their ground state (10 atoms, 80 k-points, further k-points of its own for the field's response): 34 s on 16 vCPUs (AMD EPYC).", "pydefect, finite-size charge corrections, 55 runs: 2 to 3 s each on 4 vCPUs, summing to 2.0 min.", "Its runs, timed or not, include those on the perfect crystal, and any on an element, but not those behind its hull of competing phases."]}}